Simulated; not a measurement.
{"formula": "La10Ge3Te3", "space_group": "P-62m", "property": "a calculation that gave no result", "of": {"calculation": "magnetocrystalline anisotropy", "settings": {"functional": "r2SCAN", "self-consistent": false}}, "method": {"name": "magnetocrystalline anisotropy, for the crystal as relaxed in r²SCAN", "program": "dft"}, "caution": "The crystal's structure or ground state is in some doubt; see the notes after the results.", "structure": {"cell": {"a": 9.386, "c": 6.586}, "sites": [["La", "3f", 0.254, 0, 0], ["La", "3g", 0.7456, 0, 0.5], ["La", "4h", "1/3", "2/3", 0.2419], ["Ge", "3f", 0.6215, 0, 0], ["Te", "3g", 0.3859, 0, 0.5]], "relaxed_in": "r²SCAN", "starting_structure": "a calculated one from the Alexandria database"}, "ground_state": {"method": "r²SCAN", "program": "dft", "energy_above_hull_meV_per_atom": 79, "magnetic_order": "ferromagnetic"}, "notes_on_the_results": {"notes": ["The anisotropy is not settled, since the spins' response to spin–orbit coupling could not be solved.", "The remaining notes are on the crystal's structure and ground state.", "DFT often gives a metal weak moments that the real one lacks, so this one's may not be real."]}, "run_times": {"this_calculation": ["r²SCAN single point with force-theorem magnetic anisotropy, stopped by an error (16 atoms, 96 k-points, spin-polarised): 5.1 min on 16 vCPUs (Intel Xeon)."]}}